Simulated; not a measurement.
{"formula": "C4H4MnN8O2", "space_group": "P2_1/c", "property": "refractive index and optical absorption", "method": {"name": "r²SCAN+rVV10 by independent particles, moved to HSE06's gap, without excitons, local fields, phonons or spin–orbit coupling", "program": "dft", "known_error": "We have no test on magnets, and in our tests on 54 other crystals with direct gaps over 1.2 eV, it missed the refractive index measured below the gap by 3% on average."}, "notes": ["In a magnet one shift for all transitions is crude, and those within an ion's own shell, which colour many such crystals, are missing.", "The onsets share the error of HSE06's gap. In our tests on eight chalcogenides of divalent manganese, HSE06 missed the measured gap by 0.3 eV on average, and was about 1 eV too narrow in the one oxide.", "The remaining notes are on the crystal's structure and ground state.", "r²SCAN makes azides too stable beside N₂. So an azide can seem stable though the real one would release energy by giving off N₂.", "Without a U, the gap in r²SCAN+rVV10 of a compound with moments on an open d shell can be several times too narrow.", "r²SCAN+rVV10 can choose the wrong magnetic order, or give one to a crystal that really has none."], "structure": {"cell": {"a": 6.268, "b": 9.947, "c": 6.425, "beta": 99.32}, "sites": [["Mn", "2a", 0, 0, 0], ["C", "4e", 0.372, 0.1101, 0.495], ["C", "4e", 0.4761, 0.0618, 0.6832], ["O", "4e", 0.2935, 0.0936, 0.1333], ["N", "4e", 0.0165, 0.6409, 0.7519], ["N", "4e", 0.097, 0.7463, 0.7926], ["N", "4e", 0.1748, 0.6482, 0.3376], ["N", "4e", 0.3961, 0.0484, 0.3125], ["H", "4e", 0.2685, 0.1973, 0.4837], ["H", "4e", 0.4606, 0.1047, 0.8346]], "relaxed_in": "r²SCAN+rVV10", "starting_structure": "a measured one from the Crystallography Open Database"}, "values": {"refractive_index_at_long_wavelengths": 2.15, "electronic_permittivity": 4.61, "refractive_index_at_589_nm": 2.89, "refractive_index_at_589_nm_by_polarisation": {"at 35° from a": 1.79, "along b": 2.52, "at 45° from c": 3.93}, "birefringence_at_long_wavelengths": 0.766, "birefringence_at_589_nm": 2.146, "abbe_number": null, "onset_of_direct_absorption_at_1_per_μm_eV": 2.13, "onset_above_band_gap_eV": 0.09, "onset_of_direct_absorption_at_10_per_μm_eV": 2.22, "direct_absorption_at_589_nm_per_μm": 0, "efficiency_of_an_ideal_solar_cell_0.5_μm_thick_by_direct_absorption_percent": 16.9}, "ground_state": {"method": "r²SCAN+rVV10", "program": "dft", "energy_above_hull_meV_per_atom": 520, "magnetic_order": "antiferromagnetic"}, "notes_on_the_results": {"notes": ["Every transition is moved up by 0.95 eV, which makes the least direct gap 2.13 eV, as in HSE06. The band gap in HSE06 is 2.04 eV, and without phonons nothing is absorbed between the two.", "The transition across r²SCAN+rVV10's least direct gap is weak: its Kane energy 2|p|²/m is 0.05 eV, as a mean over polarisations. Several states lie at each end, and the Kane energy is summed over those at one end. The first transition at that point whose mean Kane energy is 1 eV or more lies 0.27 eV higher. But absorption is strong just above that gap, so the transition across the least direct gap doesn't describe the edge.", "Some polarisation reaches 1 per μm at 2.13 eV, and at 2.39 eV all of them do, a spread of 0.25 eV. The first polarisation lies at 48° from a and the last at 36° from a, 84° apart.", "Up to 9 eV, the mean ε₂, smoothed, has 5 peaks, of which the lowest in energy and the most prominent are 8.3 at 2.4 eV, 3.5 at 4.6 eV, 5.0 at 5.6 eV and 5.0 at 6.7 eV.", "The mean index doesn't rise from 656 nm to 486, where it is 2.50 and 1.19, so it has no Abbe number.", "Sunlight (AM1.5G) offers 13.6 mA/cm² above the band gap of 2.04 eV, of which a film 500 nm thick on a mirror, with no reflection at its front, absorbs 10.5 by direct transitions. With only the radiative loss of a perfect absorber with that gap, a film's efficiency would be 16.9%."]}, "run_times": {"this_property": ["HSE06 single point with band energies (76 atoms, 12 k-points, bands at 7 k-points, spin-polarised): 2.3 min on 32 vCPUs (AMD EPYC).", "r²SCAN+rVV10 single point with independent-particle optics, 2 runs (76 atoms, 60 k-points, spin-polarised): 2.9 min (1 k-point for the optics, 111 empty bands) and 68 min (208 empty bands) on 16 vCPUs (AMD EPYC).", "Together these used 20 vCPU-hours."]}}